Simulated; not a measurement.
{"formula": "CuMnCrS4", "space_group": "Imma", "property": "Bader charges", "method": {"name": "r²SCAN, with Bader's analysis of the density", "program": "our DFT code", "known_error": "In our tests on over 100 crystals, our DFT code's and VASP's mean charges of an element differed by 0.01 e in the median, and by about 0.3 e at most, in perchlorates, where our DFT code's match a calculation with all the electrons."}, "notes": ["A Bader charge is not an oxidation state: in a salt it's usually smaller, and in an alloy it also counts how the atoms share the space.", "Our own script averages the atoms' charges, and gives any maximum of the density on a bond between two like atoms of a non-metal or metalloid to those atoms.", "Electrons between the atoms, as in an electride, count as an atom's unless the density has a maximum there.", "The remaining notes are on the crystal's structure and ground state.", "Without a U, r²SCAN can turn an insulating sulfide or selenide with moments into a metal, as r²SCAN did GaV₄S₈ in our tests, though most such metals had no gap in HSE06 either.", "r²SCAN can give a metal moments that are too large, or that the real one lacks, and can choose the wrong order."], "structure": {"cell": {"a": 6.982, "b": 6.958, "c": 9.808}, "sites": [["Cu", "4e", 0, 0.25, 0.6218], ["Mn", "4c", 0.25, 0.25, 0.25], ["Cr", "4a", 0, 0, 0], ["S", "8h", 0, 0.0161, 0.2442], ["S", "8i", 0.2339, 0.25, 0.0091]], "relaxed_in": "r²SCAN", "starting_structure": "a calculated one from the Alexandria database"}, "values": {"mean_charges_e": {"Cu": 0.63, "Mn": 1.35, "Cr": 1.4, "S": -0.84}, "mean_basin_volumes_Å3": {"Cu": 13.5, "Mn": 9.3, "Cr": 9.4, "S": 21.7}}, "ground_state": {"method": "r²SCAN", "program": "our DFT code", "energy_above_hull_meV_per_atom": 0, "magnetic_order": "ferromagnetic"}, "run_times": {"this_property": ["Our DFT code, r²SCAN single point with Bader charges (14 atoms, 384 k-points, spin-polarised): 52 s on 16 vCPUs (AMD EPYC)."]}}